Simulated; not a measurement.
{"formula": "ZrTiAs2", "space_group": "P6_3mc", "property": "orbital make-up of the electronic states", "method": {"name": "r²SCAN, with Löwdin's projections of the states", "program": "our DFT code", "known_error": "In our tests on 61 crystals, our DFT code and VASP agreed within 0.05 eV on a centre and 1 point on a share nine times in ten, but another choice of orbitals often changes a share by 10 to 60% of itself, and typically moves a centre by 0.1 eV, or by 0.3 for an early metal's d and 0.7 for a metal's p."}, "notes": ["Our DFT code projects the states on free atoms' orbitals, made orthogonal by Löwdin's method, and our own script averages over energy, so counts and shares are approximate.", "A shell's centre is the mean energy of the middle 80% of its filled states, over all its element's atoms, and its marks are the means around their 10% and 90% points. Its count includes its share of the bonds, so a formally empty shell has one too.", "Energies are from the Fermi level, and states are counted down to −17 eV. A shell may have gaps between its marks, so its centre is a mean and needn't be a level. Weight in a distant band can pull a mark far out, and the centre too.", "Densities of states are of both spins, and are converged to about 5%, except beside narrow peaks and in dips. Those at the Fermi level are averaged over about 0.1 eV, so beside a steep edge they take in its tail.", "The rest of the states lies in shells that aren't named, such as most elements' outer s, or in no orbital, as between the atoms. Most metals' empty p shells aren't projected on, so their neighbours' counts and shares take in part of that weight."], "structure": {"cell": {"a": 3.742, "c": 12.451}, "sites": [["Zr", "2b", "1/3", "2/3", 0], ["Ti", "2b", "1/3", "2/3", 0.2659], ["As", "2a", 0, 0, 0.3729], ["As", "2b", "1/3", "2/3", 0.6393]], "relaxed_in": "r²SCAN", "starting_structure": "a calculated one from the Open Quantum Materials Database"}, "values": {"filled_shells": {"Zr 4d": {"electrons_per_atom": 3.1, "centre_eV": -3.02, "lower_mark_eV": null, "upper_mark_eV": -0.5}, "Ti 3d": {"electrons_per_atom": 2.9, "centre_eV": -2.49, "lower_mark_eV": -6.2, "upper_mark_eV": -0.3}, "As 4s": {"electrons_per_atom": 1.5, "centre_eV": -11.67, "lower_mark_eV": -12.5, "upper_mark_eV": -10.2}, "As 4p": {"electrons_per_atom": 3.8, "centre_eV": -3.75, "lower_mark_eV": -5.5, "upper_mark_eV": -2.2}}, "states_at_the_fermi_level_per_eV_per_atom": 0.41, "mean_states_per_eV_per_atom_in_ranges_from_the_fermi_level": {"−1.5 to 0 eV": 0.36, "−0.3 to 0 eV": 0.38, "0 to 0.3 eV": 0.42, "0 to 1.5 eV": 0.99}, "shares_at_the_fermi_level_percent": {"Ti 3d": 58, "Zr 4d": 32, "As 4p": 5, "the rest": 4}, "states_at_the_fermi_level_per_eV_per_atom_of_its_element": {"Zr 4d": 0.53, "Ti 3d": 0.95, "As 4s": 0.003, "As 4p": 0.042}}, "ground_state": {"method": "r²SCAN", "program": "our DFT code", "energy_above_hull_meV_per_atom": 9, "magnetic_order": "none"}, "notes_on_the_results": {"notes": ["Part of Zr 4d lies far down, among the s bands, which pull its lower mark down to −8.1 eV, so that isn't given as a value.", "Within 1.5 eV of the Fermi level the density of states, per eV and atom and averaged over about 0.1 eV, is highest (1.57) at +1.05 eV. Within 1.5 eV of the Fermi level it is lowest (0.18) at the lower end of that range."]}, "run_times": {"this_property": ["Our DFT code, r²SCAN single point with density of states (8 atoms, 363 k-points, 2,400-point k-mesh for the density of states): 72 s on 4 vCPUs (AMD EPYC)."]}}